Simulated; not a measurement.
{"formula": "Cu2ZnZrS4", "space_group": "I-42m", "property": "spin–orbit splittings at the band edges", "method": {"name": "r²SCAN with spin–orbit coupling", "program": "dft", "known_error": "In our tests on 11 semiconductors with no atom heavier than tellurium, r²SCAN's split-off energies were typically 5% under the measured ones (in Carrier and Wei, arXiv:cond-mat/0403409), while its gaps are usually too narrow, and its spin splittings have had only one test against measurement (Sakano et al., arXiv:1205.3005)."}, "notes": ["The bands, and so the gap, were made self-consistent with spin–orbit coupling, with no atom moved.", "Coordinates of k are in the reciprocal axes of the conventional cell.", "The remaining notes are on the crystal's structure and ground state.", "r²SCAN puts Cu's and Ag's filled d levels too high, so such a compound's gap is typically 0.6 to 1.1 eV too narrow, and can close."], "structure": {"cell": {"a": 5.475, "c": 10.6}, "sites": [["Cu", "4d", 0, 0.5, 0.25], ["Zn", "2a", 0, 0, 0], ["Zr", "2b", 0, 0, 0.5], ["S", "8i", 0.2421, 0.2421, 0.1317]], "relaxed_in": "r²SCAN", "starting_structure": "a calculated one from the Alexandria database"}, "values": {"r²SCAN_gap_without_the_coupling_eV": 1.27, "r²SCAN_gap_with_the_coupling_eV": 1.23, "valence_top_at": "zone-boundary point k = (0, 0, 1)", "conduction_bottom_at": "zone-boundary point k = (0, 0, 1)", "valence_spin_splitting_meV": 0, "valence_spin_splitting_coefficient_α_eV_Å": "under 0.05", "conduction_spin_splitting_meV": 0, "conduction_spin_splitting_coefficient_α_eV_Å": "under 0.05"}, "ground_state": {"method": "r²SCAN", "program": "dft", "energy_above_hull_meV_per_atom": 68, "magnetic_order": "none"}, "notes_on_the_results": {"notes": ["Without the coupling, neither edge is a threefold level that lies clear of the other bands, so no split-off energy is given.", "Spins at the valence edge: the band's two branches lie within 1 meV of each other. Near the zone-boundary point k = (0, 0, 1) they have no splitting that is linear in k, or one with a coefficient under 0.05 eV Å. The fit gives about 0.032, which is too small to be resolved here.", "Spins at the conduction edge: the band's two branches lie within 1 meV of each other. Near the zone-boundary point k = (0, 0, 1) they have no splitting that is linear in k, or one with a coefficient under 0.05 eV Å. The fit gives about 0.034, which is too small to be resolved here."]}, "run_times": {"this_property": ["r²SCAN+SOC single point with band energies (8 atoms, 75 k-points, with a search for the band edges over many further k-points): 15 s on 16 vCPUs (AMD EPYC)."]}}